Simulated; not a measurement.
{"formula": "Mn3Fe9Co", "space_group": "P1", "property": "orbital make-up of the electronic states", "method": {"name": "r²SCAN, with Löwdin's projections of the states", "program": "our DFT code", "known_error": "In our tests on 61 crystals, our DFT code and VASP agreed within 0.05 eV on a centre and 1 point on a share nine times in ten, but another choice of orbitals often changes a share by 10 to 60% of itself, and typically moves a centre by 0.1 eV, or by 0.3 for an early metal's d and 0.7 for a metal's p."}, "notes": ["Our DFT code projects the states on free atoms' orbitals, made orthogonal by Löwdin's method, and our own script averages over energy, so counts and shares are approximate.", "A shell's centre is the mean energy of the middle 80% of its filled states, over all its element's atoms, and its marks are the means around their 10% and 90% points. Its count includes its share of the bonds, so a formally empty shell has one too.", "Energies are from the Fermi level, and states are counted down to −12 eV. A shell may have gaps between its marks, so its centre is a mean and needn't be a level. Weight in a distant band can pull a mark far out, and the centre too.", "Densities of states are of both spins, and are converged to about 5%, except beside narrow peaks and in dips. Those at the Fermi level are averaged over about 0.1 eV, so beside a steep edge they take in its tail.", "The rest of the states lies in shells that aren't named, such as most elements' outer s, or in no orbital, as between the atoms. Most metals' empty p shells aren't projected on, so their neighbours' counts and shares take in part of that weight.", "The remaining notes are on the crystal's structure and ground state.", "r²SCAN puts the magnetic metals Cr, Fe and Co too low in energy beside many of their compounds, so one that has been made can seem unstable, most of all where that element is among its competing phases.", "r²SCAN can give a metal moments that are too large, or that the real one lacks, and can choose the wrong order."], "values": {"filled_shells": {"Mn 3d": {"electrons_per_atom": 5.7, "centre_eV": -2.58, "lower_mark_eV": -4.5, "upper_mark_eV": -0.8}, "Fe 3d": {"electrons_per_atom": 6.8, "centre_eV": -2.43, "lower_mark_eV": -4.5, "upper_mark_eV": -0.7}, "Co 3d": {"electrons_per_atom": 7.7, "centre_eV": -2.75, "lower_mark_eV": -4.7, "upper_mark_eV": -1.2}}, "states_at_the_fermi_level_per_eV_per_atom": 0.64, "mean_states_per_eV_per_atom_in_ranges_from_the_fermi_level": {"−1.5 to 0 eV": 1.31, "−0.3 to 0 eV": 0.67, "0 to 0.3 eV": 0.58, "0 to 1.5 eV": 0.7}, "shares_at_the_fermi_level_percent": {"Fe 3d": 58, "Mn 3d": 22, "Co 3d": 3, "the rest": 17}, "states_at_the_fermi_level_per_eV_per_atom_of_its_element": {"Mn 3d": 0.6, "Fe 3d": 0.53, "Co 3d": 0.27}}, "structure": {"cell": {"a": 2.509, "b": 8.448, "c": 8.544, "alpha": 118.23, "beta": 95.84, "gamma": 95.53}, "sites": [["Mn", "1a", 0, 0, 0], ["Mn", "1a", 0.1955, 0.5324, 0.1517], ["Mn", "1a", 0.595, 0.7666, 0.0757], ["Fe", "1a", 0.0553, 0.8476, 0.3916], ["Fe", "1a", 0.139, 0.6836, 0.7581], ["Fe", "1a", 0.4049, 0.2305, 0.918], ["Fe", "1a", 0.4376, 0.0813, 0.3168], ["Fe", "1a", 0.5107, 0.918, 0.6908], ["Fe", "1a", 0.6737, 0.6122, 0.4602], ["Fe", "1a", 0.743, 0.4528, 0.834], ["Fe", "1a", 0.7982, 0.3027, 0.2345], ["Fe", "1a", 0.9114, 0.1504, 0.6118], ["Co", "1a", 0.2851, 0.3827, 0.538]], "relaxed_in": "r²SCAN", "starting_structure": "a calculated one from the Alexandria database"}, "ground_state": {"method": "r²SCAN", "program": "our DFT code", "energy_above_hull_meV_per_atom": 103, "magnetic_order": "ferrimagnetic"}, "notes_on_the_results": {"notes": ["Within 1.5 eV of the Fermi level the density of states, per eV and atom and averaged over about 0.1 eV, is highest (1.80) at −1.15 eV. Within 1.5 eV of the Fermi level it is lowest (0.55) at +0.20 eV."]}, "run_times": {"this_property": ["Our DFT code, r²SCAN single point with density of states (13 atoms, 350 k-points, 2,106-point k-mesh for the density of states, spin-polarised): 7.8 min on 16 vCPUs (AMD EPYC)."]}}